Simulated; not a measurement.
{"formula": "Sc2MgIr4Al", "space_group": "P4/mmm", "property": "relaxed structure and formation energy", "method": {"name": "r²SCAN", "program": "our DFT code", "known_error": "On alloys and other crystals with few anions or none in our tests, it missed measured formation enthalpies by 0.05 eV per atom and volumes by 1.5% on average. Its competing phases and elements may have used any of our builds. Put on one zero, their energies agreed within 0.13 meV per atom in nine of ten, but about one magnetic run in fifty ended in another state."}, "notes": ["A learned potential took the relaxation's first steps, and DFT finished it. No distortion of lower symmetry was looked for, except any that an order of spins or orbitals brings, so the crystal may be unstable against one.", "The values with spin–orbit coupling rest on a further run, with no atom moved. All the others leave it out. In our tests on six compounds, our DFT code and VASP differed by 0.01 eV per atom on average in the coupling's effect on the formation energy.", "The hull is built from a list of measured and predicted phases of these elements, in the same method. Most of those were relaxed by a learned potential and then loosely by DFT, which in a few left the potential's cell as it was.", "In our tests the cohesive energies of 22 transition metals missed by 0.4 eV per atom on average, and a compound carries its elements' errors in proportion.", "The states at the Fermi level are averaged over about 0.1 eV.", "A label such as Sc1 counts that element's sites, in the structure's order.", "The formation energy is relative to hcp Sc (ferromagnetic in r²SCAN, unlike the real metal; the moments lower that metal by about 40 meV per Sc atom), hcp Mg, fcc Ir and fcc Al.", "Our list of phases has no other structure of this formula, so none was compared."], "values": {"formation_energy_eV_per_atom": -0.935, "energy_above_hull_meV_per_atom": 23, "cohesive_energy_eV_per_atom": 6.17, "band_gap_eV": 0.0, "states_at_fermi_level_per_eV_per_atom": 0.33, "unenhanced_sommerfeld_coefficient_mJ_per_K2_per_mol_of_atoms": 0.77, "density_g_per_cm3": 12.36, "volume_Å3_per_atom": 15.29, "magnetic_order": "none", "formation_energy_with_spin_orbit_eV_per_atom": -0.91, "band_gap_with_spin_orbit_eV": 0.0, "states_at_fermi_level_with_spin_orbit_per_eV_per_atom": 0.29, "dimensions_of_bonding": 3, "is_polar": false, "nearest_neighbours_Å": {"Ir–Al": 2.68, "Sc–Ir": 2.68, "Mg–Ir": 2.73}, "neighbours": {"Sc1": "8 Ir at 2.68 Å, 4 Al at 3.12 Å and 2 Mg at 3.13 Å", "Sc2": "8 Ir at 2.73 Å, 4 Mg at 3.12 Å and 2 Al at 3.13 Å", "Mg": "8 Ir at 2.73 Å and 6 Sc (4 at 3.12 and 2 at 3.13 Å)", "Ir": "4 Sc (2 at 2.68 and 2 at 2.73 Å), 2 Al at 2.68 Å, 2 Mg at 2.73 Å and 5 Ir (1 at 3.05 and 4 at 3.12 Å)", "Al": "8 Ir at 2.68 Å and 6 Sc (4 at 3.12 and 2 at 3.13 Å)"}, "lowest_mixture_of_other_formulas": [{"formula": "MgIr3Al2", "space_group": "Cmmm", "share_of_atoms": 0.375, "formation_energy_eV_per_atom": -0.892, "structure_is_by_analogy": true}, {"formula": "Sc5MgIr6", "space_group": "Immm", "share_of_atoms": 0.375, "formation_energy_eV_per_atom": -1.022, "structure_is_from": "Alexandria"}, {"formula": "Sc3MgIr4", "space_group": "R-3m", "share_of_atoms": 0.25, "formation_energy_eV_per_atom": -0.961, "structure_is_from": "Alexandria"}], "energy_above_that_mixture_meV_per_atom": 23}, "structure": {"cell": {"a": 4.417, "c": 6.27}, "sites": [["Sc", "1a", 0, 0, 0], ["Sc", "1d", 0.5, 0.5, 0.5], ["Mg", "1b", 0, 0, 0.5], ["Ir", "4i", 0, 0.5, 0.243], ["Al", "1c", 0.5, 0.5, 0]], "relaxed_in": "r²SCAN", "before_relaxation": {"source": "a calculated one from the Open Quantum Materials Database", "space_group": "P4/mmm", "cell": {"a": 4.45, "c": 6.313}, "sites": [["Sc", "1a", 0, 0, 0], ["Sc", "1d", 0.5, 0.5, 0.5], ["Mg", "1b", 0, 0, 0.5], ["Ir", "4i", 0, 0.5, 0.2425], ["Al", "1c", 0.5, 0.5, 0]]}}, "notes_on_the_results": {"notes": ["No lower state came from starting with parallel spins."]}, "run_times": {"relaxation_and_ground_state": ["The learned potential PET-MAD, first guess at the structure, which DFT may not use (8 atoms): 9 s on 4 vCPUs (AMD EPYC).", "Our DFT code, r²SCAN single point, 5 runs (8 atoms): from 5 s (256 k-points, light settings) to 10 s (720 k-points) on 4 vCPUs (AMD EPYC), summing to 38 s.", "Our DFT code, r²SCAN relaxation (8 atoms, 294 k-points, 5 steps): 19 s on 4 vCPUs (AMD EPYC).", "Our DFT code, r²SCAN relaxation (8 atoms, 720 k-points, 4 steps): 11 s on 16 vCPUs (AMD EPYC).", "Our DFT code, r²SCAN single point with band energies (8 atoms, 392 k-points, bands at 186 k-points): 16 s on 4 vCPUs (AMD EPYC).", "Our DFT code, r²SCAN single point with density of states (8 atoms, 245 k-points, 1,960-point k-mesh for the density of states): 11 s on 4 vCPUs (AMD EPYC).", "Our DFT code, r²SCAN+SOC single point with density of states (8 atoms, 245 k-points, 1,960-point k-mesh for the density of states): 24 s on 16 vCPUs (AMD EPYC).", "Together these used 16 vCPU-minutes."]}}